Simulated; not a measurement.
{"formula": "Sr2CaWO6", "space_group": "P2_1/c", "property": "point defect", "of": {"defect": "Nb on W's site"}, "method": {"name": "r²SCAN supercell at one k-point, searched from several starting structures in PBEsol, relaxed in VASP, given its energies by single points in our DFT code, corrected for its size, and set against HSE06's band edges", "program": "VASP 6.6.1 for the supercells' structures, with our DFT code for their energies, our DFT code for the band edges and the permittivity, and pydefect 0.10.1 for the correction", "known_error": "Twenty-four acceptors' levels were 0.26 eV from measured ones on average, and mostly too deep, and localised holes were up to 0.8 eV too deep; formation energies were 0.5 eV off for Schottky and Frenkel pairs, nearly all in halides, and a like calculation of neutral oxygen vacancies was 0.8 eV off. All those tests but the oxygen vacancies' had VASP's energies for the supercells, and not our DFT code's. The cells weren't relaxed again in our DFT code, which would usually change the energies only slightly. A capture's relaxation and emission peak are more sensitive to that."}, "notes": ["Charges from +1 to −1 were calculated, in a supercell of 80 atoms whose images lie 11.5 Å apart. There, at one mean-value k-point, away from Γ, VASP relaxed ten defect structures with PBEsol, and then, with r²SCAN, the best at each charge that the defect held. A relaxation stops, often at its first step in the second functional, once it is predicted to gain under 4 meV more in the first or 8 meV in the second, and that gain is counted. One that runs out of steps may have up to 50 meV left. The size correction (after Kumagai and Oba) uses a static permittivity of 19 to 21 by axis.", "Where Nb has a partly filled d or f shell, its levels are less sure, since r²SCAN misplaces such a shell.", "The remaining notes are on the crystal's structure and ground state.", "In a wide-gap oxide of Ti, V, Nb, Ta, Mo or W, the gap in r²SCAN is typically 0 to 15% below the measured edge of absorption, by our tests."], "caution": "Some of these results are doubtful; see the notes after them.", "values": {"host_band_gap_eV": 4.63, "stable_charges": null, "transition_levels": [{"charges": "+1/0", "above_valence_band_eV": null, "below_conduction_band_eV": null}, {"charges": "0/-1", "above_valence_band_eV": null, "below_conduction_band_eV": null}], "formation_energy_with_fermi_level_at_valence_band_top_eV": {"+1": null, "0": 1.03, "-1": 2.45}, "formation_energy_with_fermi_level_in_mid_gap_eV": 0.14, "growth_for_these_energies": {"favours_the_defect": "most", "chemical_potentials_from_elements_at_0_K_eV": {"Nb": -9.39, "W": -8.94}, "in_equilibrium_with": ["O₂ gas at 1000 K and 1 bar", "solid CaO from the Materials Project", "solid SrO from the Materials Project", "solid Sr₃CaNb₂O₉ (structure by analogy)"]}, "unpaired_electrons": {"+1": null, "0": 1, "-1": 0}, "capture_of_a_carrier": {"charge_before": 0, "captures": "electron", "zero_phonon_line_eV": 3.21, "relaxation_energy_eV": 1.3, "mean_phonon_energy_meV": 50, "huang_rhys_factor": 26.0, "classical_barrier_to_nonradiative_capture_eV": 0.7, "emission_peak_if_radiative_eV": 1.91, "emission_width_at_300_K_eV": 0.7}}, "structure": {"cell": {"a": 5.759, "b": 5.876, "c": 10.026, "beta": 125.22}, "sites": [["Sr", "4e", 0.2391, 0.0426, 0.7485], ["Ca", "2a", 0, 0, 0], ["W", "2d", 0.5, 0, 0.5], ["O", "4e", 0.1918, 0.1874, 0.4602], ["O", "4e", 0.2691, 0.7325, 0.4524], ["O", "4e", 0.3557, 0.0271, 0.2733]], "relaxed_in": "r²SCAN", "starting_structure": "a measured one from the Crystallography Open Database"}, "ground_state": {"method": "r²SCAN", "program": "our DFT code", "energy_above_hull_meV_per_atom": 0, "magnetic_order": "none"}, "notes_on_the_results": {"notes": ["Aligned by the mean electrostatic potential, HSE06's valence-band top lies 0.75 eV below r²SCAN's, and its conduction-band bottom 0.39 eV above r²SCAN's, whose gap is 3.49 eV with the supercell's settings. These values leave out spin–orbit coupling, which narrows the ground state's gap by 0.04 eV. Unless it is said below, a deep level stays put while those edges move, so its depth changes by that edge's shift.", "The formation energies and levels are from single points in our DFT code with r²SCAN, at the same k-point, on the structures that VASP relaxed: the perfect cell's and the defect's at charges of +1, 0 and −1, and also as the trapped hole distorts it. The elements' energies are our DFT code's too, as the chemical potentials are. The structures, the spins, the orbitals that decide which states count and the relaxation that follows a capture are VASP's. So are r²SCAN's own gap and band edges above, and the energy by which the perfect crystal traps a carrier, which therefore compares only roughly with the energies here.", "The level (+1/0) isn't settled, since if the localised hole comes out too deep, it comes out too near the valence band. At the level (0/−1) the hole is localised on a pair of O that were 2.86 Å apart. Its energy is taken from the orbital that it empties, in the distorted cell with that orbital filled, since r²SCAN would spread it out, and moves with the valence-band top from r²SCAN to HSE06.", "At a charge of −1, it has 6 O at 2.01 Å, where W had 6 O at 1.93 Å. At a charge of +1, it has 6 O at 1.89 to 2.19 Å, where W had 6 O at 1.93 Å, and one O atom has moved 0.9 Å off its site, and two O have formed a bond of 1.51 Å. At a charge of 0 the defect has the localised hole. It is shared by two O, which close from 2.86 to 2.45 Å and hold 46% and 43% of its orbital.", "At a charge of 0 the defect can capture an electron from the conduction-band bottom, which frees 3.21 eV. The atoms then move, by 3.7 amu^½ Å in mass-weighted distance, and give 1.30 eV to phonons, so the emission peaks at 1.91 eV. Of that relaxation, 0.36 eV is the correction for the cell's size, mostly for the ions' polarisation beyond it. The motion and its forces are only those within the cell. By the forces that set off that motion, the phonons' mean energy is 50 meV, and so the Huang–Rhys factor is 26. That makes the band 0.60 eV wide at half its height in the cold, and 0.70 eV at 300 K. The two states' parabolas cross 0.70 eV up, which is the classical barrier to capture without light. Any error in HSE06's gap passes into these energies. Stiff modes rule the phonons' mean energy, so the Huang–Rhys factor is a lower bound. This isn't the light of a transition within Nb's own d or f shells, which wasn't calculated. The electron is taken from its band's edge, though by this method it first traps itself in this crystal, by 0.39 eV, which would lower the zero-phonon line by as much. In our tests in GaN, this method's emission peaks were 0.15 to 0.9 eV too low.", "By this method a hole also traps itself in the perfect crystal, by 0.88 eV, so no more than the rest of its depth binds it to the defect.", "O₂ is taken as no richer than at 1000 K and 1 bar, and all else is at 0 K. With the Fermi level less than 2.18 eV below the conduction-band bottom its energy is below zero, so it would form until it had pushed the Fermi level back.", "The charge 0 is stable by only 0.27 eV, which is within this method's error, so it may not be stable at all. This Nb has no valence electron left to give once the defect's charge is −1, so at +1 the further holes are on the host's atoms. Only the nearest neighbours are listed, so longer bonds may be left out. In such a compound of W, HSE06's gap may be too wide as well as too narrow, and the levels' depths err with it. The edges' error also passes into the formation energies of charged states, and of those with a shallow or localised carrier.", "With two or more holes, this defect may have a lower structure than the search found, since two O atoms can then bond, and not every pair was tried. So the values that this is likeliest to change aren't given, and the others are for the structures that were found."]}, "run_times": {"this_property": ["Our DFT code, r²SCAN single point, 6 runs: from 10 s (20 atoms, 36 k-points) to 39 s (80 atoms, 1 k-point, spin-polarised) on 4 vCPUs, summing to 2.2 min.", "Our DFT code, HSE06 single point with band energies (20 atoms, 24 k-points, bands at 5 k-points): 2.0 min on 16 vCPUs (AMD EPYC).", "Our DFT code, r²SCAN single point with band energies (20 atoms, 64 k-points, bands at 4 k-points): 17 s on 4 vCPUs (AMD EPYC).", "Our DFT code, r²SCAN DFPT Γ-point phonons, permittivity and Born charges with their ground state (20 atoms, 36 k-points, further k-points of its own for the field's response): 57 s on 16 vCPUs (AMD EPYC).", "pydefect, finite-size charge corrections, 17 runs: 2 to 5 s each on 4 vCPUs (AMD EPYC), summing to 44 s.", "Our DFT code, r²SCAN single point with band energies (20 atoms, 64 k-points, bands at 14 k-points): 13 s on 4 vCPUs (AMD EPYC).", "Its runs, timed or not, include those on the perfect crystal, and any on an element, but not those behind its hull of competing phases."]}}